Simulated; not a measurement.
{"formula": "Li2UNpN4", "space_group": "I-4m2", "property": "band gap", "method": {"name": "HSE06, without phonons or spin–orbit coupling", "program": "dft", "known_error": "We have no test on such magnets, and in our tests on four magnetic dioxides of actinides HSE06 missed the measured gap by 0.3 eV on average."}, "notes": ["Whether the gap is direct is judged in the zone of the magnetic cell, which is twice as large as the crystal's primitive cell and folds its bands.", "HSE06 with spin–orbit coupling isn't set up here for magnets.", "The remaining notes are on the crystal's structure and ground state.", "A partly filled 5f shell has several states in r²SCAN, and a calculation can end in one that is up to 0.1 eV per atom above the lowest, with another gap and another ranking of the magnetic orders. In our tests against measurement, r²SCAN bound U₂N₃ too strongly, by 0.12 to 0.15 eV per atom, though it had UN's formation energy right.", "The ground state's moments on neptunium are the spins alone, without the orbital moments that spin–orbit coupling brings. The real moments on neptunium, and their order, may be quite different, or they may vanish.", "r²SCAN puts the filled 5f levels of neptunium too high and the empty ones too low, so the real gap may be much wider than r²SCAN's.", "The ground state's two gaps alone don't show whether spin–orbit coupling has inverted the bands.", "r²SCAN can choose the wrong magnetic order, or give one to a crystal that really has none."], "caution": "Some of these results are doubtful; see the notes after them.", "values": {"band_gap_eV": 2.01, "gap_type": "indirect", "least_direct_gap_eV": 2.07, "band_gap_with_spin_orbit_eV": null}, "structure": {"cell": {"a": 4.389, "c": 10.948}, "sites": [["Li", "2a", 0, 0, 0], ["Li", "2c", 0, 0.5, 0.25], ["U", "2b", 0, 0, 0.5], ["Np", "2d", 0, 0.5, 0.75], ["N", "4e", 0, 0, 0.2993], ["N", "4f", 0, 0.5, 0.5306]], "relaxed_in": "r²SCAN", "starting_structure": "a calculated one from the Alexandria database"}, "ground_state": {"method": "r²SCAN", "program": "dft", "energy_above_hull_meV_per_atom": 8, "band_gap_eV": 0.65, "band_gap_with_spin_orbit_eV": 0.27, "magnetic_order": "antiferromagnetic"}, "notes_on_the_results": {"notes": ["HSE06's state is the lower of two that were found with the d or f orbitals filled differently, by 27 meV per atom.", "Spin–orbit coupling, which is left out, splits the 5f bands of uranium and neptunium, and may change this gap markedly."]}, "run_times": {"this_property": ["HSE06 single point with band energies, 2 runs (16 atoms, 36 k-points, bands at 6 k-points, spin-polarised): 4.6 to 25 min each on 16 vCPUs (Intel Xeon).", "PBEsol+U single point, 2 runs (16 atoms, 3×3×3 k-mesh, spin-polarised): 19 to 48 s each on 4 vCPUs (Intel Xeon).", "PBEsol+U search for the lowest filling of the orbitals (16 atoms, 3×3×3 k-mesh, spin-polarised, light settings): 10 min on 4 vCPUs (Intel Xeon).", "Together these used 8.8 vCPU-hours."]}}